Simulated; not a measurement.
{"formula": "Ni8Si2B", "space_group": "C2/m", "property": "optical response and colour of a metal", "method": {"name": "r²SCAN", "program": "dft", "known_error": "In our tests on 21 metals, its reflectance near 633 nm missed the measured one by 4 percentage points in the median, but by 19 to 28 in copper, TiN and AuAl₂, and in an earlier test by 38 in VN."}, "notes": ["The spectrum is that of independent particles, without local fields or spin–orbit coupling. The free electrons' damping isn't calculated, but taken as 0.1 eV. The transitions between bands are smeared by 0.1 eV, and their lifetimes, which would smooth peaks and dips, are left out.", "A reflectance is a flat surface's at normal incidence, and the colour is that of its mirror reflection in daylight. They and ε are means over polarisations. The film is free-standing and has that mean ε, and the sunlight is AM1.5G. The sphere is far smaller than the wavelength, and a value for a range is a mean over photon energy.", "The lowest plasmon is taken as the first energy at which ε₁ rises through zero with an ε₂ under 2, or under 5 if that zero is sharp. The strongest peak of energy loss can lie far higher. Over 8 eV ε₁ often grazes zero, so the plasmon can be many eV wide, and another zero could have counted. Its energy hasn't been tested against measurement."], "structure": {"cell": {"a": 13.121, "b": 3.741, "c": 4.877, "beta": 109.76}, "sites": [["Ni", "4i", 0.1, 0, 0.4139], ["Ni", "4i", 0.145, 0, 0.9521], ["Ni", "4i", 0.2918, 0, 0.7147], ["Ni", "4i", 0.4857, 0, 0.228], ["Si", "4i", 0.3246, 0, 0.2924], ["B", "2a", 0, 0, 0]], "relaxed_in": "r²SCAN", "starting_structure": "a calculated one from the Alexandria database"}, "values": {"unscreened_plasma_energy_of_free_electrons_eV": 3.45, "least_unscreened_plasma_energy_over_polarisations_eV": 2.78, "polarisation_of_plasmon_and_onset": "in the direction in which the crystal conducts best", "lowest_plasmon_eV": 18.56, "interband_onset_eV": null, "reflectance_percent": {"450 nm": 48, "550 nm": 52, "633 nm": 57, "650 nm": 58}, "permittivity_at_633_nm": {"ε1": -3.8, "ε2": 19}, "interband_ε2": {"0.5 eV": 70, "0.75 eV": 50, "1 eV": 34, "1.25 eV": 28, "1.5 eV": 25, "2 eV": 18, "3 eV": 12, "5 eV": 8.3}, "plasmonic_quality_−ε1/ε2_at_633_nm": 0.2, "colour_CIELAB": {"L*": 77, "a*": 3, "b*": 4, "C*": 5}, "sunlight_absorbed_by_an_opaque_piece_percent": 42, "daylight_through_a_10_nm_film_percent": 28, "width_of_hyperbolic_range_eV": 0.0, "absorption_of_a_small_sphere_in_water_um2_per_um3": {"400 to 700 nm": 17, "700 to 1350 nm": 5.3}, "mean_interband_ε2_from_800_to_2500_nm": 39}, "ground_state": {"method": "r²SCAN", "program": "dft", "energy_above_hull_meV_per_atom": 65, "magnetic_order": "none"}, "notes_on_the_results": {"notes": ["The free electrons' plasma energy is 3.45 eV (4.1 along b, 3.3 at 30° from c and 2.8 at 11° from a). The plasmon is given for light polarised in the direction in which the crystal conducts best. That polarisation's ε₁ first rises through zero at 2.39 eV, but with an ε₂ of 12 that is too damped to count as a plasmon. The lowest zero that is sharp, or has little loss, is the plasmon at 18.56 eV.", "For light polarised in the direction in which the crystal conducts best, the ε₂ of the transitions between bands is already over 1 at 0.3 eV, the lowest energy that is looked at, so no onset is given. A clear window, in which it stays under 1 just above the plasmon, is looked for only where the plasmon lies under 5 eV.", "At 633 nm, depending on the polarisation, the reflectance runs from 55 to 61%, a contrast of 6 points.", "The absorption of a small sphere of it in water has no strong, clear peak between 0.5 and 5 eV, but rises to 49 μm² per μm³ by 5 eV. The sphere's plasmon needs ε₁ near −3.5 and a small ε₂.", "From 2.27 eV to 3.96 eV, ε₁ is negative for one polarisation and positive for another, and that is the widest of several such stretches. But to count as hyperbolic it has to be larger in size than ε₂ in both, and no such range is 0.05 eV wide. Within that stretch it comes nearest at 2.52 eV, where ε is −3.3 + 14i at 8° from c and 1.4 + 15i nearly perpendicular to the bc plane."]}, "run_times": {"this_property": ["r²SCAN single point with independent-particle optics (11 atoms, 576 k-points, 159 bands, k·p interpolation between the k-points): 80 s on 16 vCPUs (AMD EPYC)."]}}